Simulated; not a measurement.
{"formula": "BiSb3Te6", "space_group": "Cm", "property": "electronic permittivity and Born charges", "method": {"name": "HSE06 perturbation theory, with the ions held, on the structure from r²SCAN+rVV10", "program": "dft", "known_error": "In our tests of HSE06 on 19 crystals without moments, the electronic permittivity was typically 2% from the measured one, and at worst 35% too low."}, "notes": ["The structure's stability wasn't tested in HSE06.", "The remaining notes are on the crystal's structure and ground state.", "The ground state's two gaps alone don't show whether spin–orbit coupling has inverted the bands.", "Without spin–orbit coupling, the gap in r²SCAN+rVV10 of a compound of Pb, Bi or Po can be far wider than the real one, as it is in PbTe and Bi₂Te₃.", "With spin–orbit coupling a gap in r²SCAN+rVV10 is usually too narrow, unless the bands are inverted, so it needn't be nearer the real one than the gap without."], "caution": "Some of these results are doubtful; see the notes after them.", "values": {"electronic_permittivity": null, "refractive_index": null, "principal_refractive_indices": null, "birefringence": null, "reflectance_below_the_gap": null, "electronic_polarisability_Å3_per_formula_unit": null, "electronic_permittivity_tensor": null, "born_charges_e": null}, "structure": {"cell": {"a": 20.88, "b": 4.313, "c": 7.473, "beta": 96.87}, "sites": [["Bi", "2a", 0, 0, 0], ["Sb", "2a", 0.1931, 0, 0.3981], ["Sb", "2a", 0.4961, 0, 0.5022], ["Sb", "2a", 0.6881, 0, 0.8981], ["Te", "2a", 0.095, 0, 0.6962], ["Te", "2a", 0.2715, 0, 0.0896], ["Te", "2a", 0.4147, 0, 0.7988], ["Te", "2a", 0.5965, 0, 0.2028], ["Te", "2a", 0.7718, 0, 0.5937], ["Te", "2a", 0.9153, 0, 0.3132]], "relaxed_in": "r²SCAN+rVV10", "starting_structure": "a calculated one from the Alexandria database"}, "ground_state": {"method": "r²SCAN+rVV10", "program": "dft", "energy_above_hull_meV_per_atom": 0, "magnetic_order": "none"}, "notes_on_the_results": {"notes": ["The numbers that follow are only as calculated, and are too unsure to count as results. The response to a field didn't converge with the k-points of our usual mesh, and no finer one was run.", "Electronic permittivity ε∞, with the ions held: 30.20 along b, and from 16.42 to 28.80 in the plane of a and c, with a mean of 25.14. Well below the gap and above the vibrations, the mean gives a refractive index of 5.014, and the birefringence is 1.443. Light that passes straight through the layers has indices of 5.356 and 5.495, which differ by 0.139.", "Born charges in e, as means over directions, with their range over an element's sites: Bi +7.06, Sb +6.75 to +7.59, Te −6.24 to −3.80.", "Where the gap without exact exchange is narrow or closed, as it is here, HSE06's electronic permittivity can be far off.", "Spin–orbit coupling more than halves the gap in r²SCAN+rVV10, so these values, which leave it out, may be far off."]}, "run_times": {"this_property": ["HSE06 single point (10 atoms, 25 k-points): 28 s on 16 vCPUs (AMD EPYC).", "HSE06 DFPT permittivity and Born charges with their ground state (10 atoms, 25 k-points): 14 min on 32 vCPUs (AMD EPYC).", "Together these used 7.4 vCPU-hours."]}}